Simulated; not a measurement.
{"stack_from_the_bottom_up": "W(110) | Al3Sc(111)", "subject": "The electrical resistance and the adhesion of a clean, sharp join of two conductors, as at the floor of a via in a chip's wiring.", "series": ["Sharp joins with W(110) (what changes is the other conductor, and with it the match of the lattices)", "Sharp joins with Al3Sc(111) (what changes is the other conductor, and with it the match of the lattices)"], "method": {"structure": "Plane-wave PAW r²SCAN in our DFT code, at 0 K, with a smooth cutoff centred on 450 eV and no spin–orbit coupling. The slab has 120 atoms and 86 Å², with vacuum beyond it and a dipole correction. Its crystals share one plane lattice, at which each bulk was relaxed along the normal. Each lead's outer planes keep that bulk's spacing, and the upper ones move as one block. The rest was relaxed with 10 k-points in the plane and 0.2 eV of Gaussian smearing, without spin.", "search": "The learned potentials PET-MAD-XS and PET-MAD proposed forms, in 360 relaxations and short anneals. Those varied each crystal's translation and twin, and the number of each lead's atoms at its face (by whole formula units), which come from or go to its bulk. 2 of 2 independent searches ended within 0.01 J/m² of PET-MAD's lowest. r²SCAN relaxed 3 forms, and the lowest that kept both leads' crystals whole is given. The faces, their terminations and orientation, and the repeat were chosen, and not searched. The interfaces were kept sharp, so mixing and reaction weren't tried.", "resistance": "Landauer transmission at zero bias between two semi-infinite perfect crystals, from plane-wave PAW DFT in our DFT code, in r²SCAN, PBEsol, LAK (the meta-GGA of Lebeda, Aschebrock and Kümmel) and PBEsol+SOC (with spin–orbit coupling), all on one structure. The junction's potential comes from a slab of 228 atoms, with about 15 Å or more of each crystal, k-points that span 38 Å or more, a Gaussian smearing of 0.1 eV and no search for lower electronic states. Each crystal's potential comes from a bulk run of its own. The plane waves fade out smoothly around 330 eV in r²SCAN, 330 eV in PBEsol, 570 eV in LAK and 330 eV in PBEsol+SOC. The conductance per area, G, is averaged over the electrons' energies at 300 K, with the atoms at rest, and is summed over 56 inequivalent k-points in r²SCAN, on a fixed mesh of 18×6. With G₁ and G₂ the perfect crystals' ballistic conductances, the specific resistance is 1/G − (1/G₁ + 1/G₂)/2, a formula that takes the arriving electrons' directions to be randomised. 1 fΩ m² is 10⁻¹⁵ Ω m².", "adhesion": "The work of adhesion parts two materials. A bare lead is left with a perfect, pure face, for which any atoms come from or go to its bulk. Each half keeps the stack's plane lattice, and was shaken and relaxed by r²SCAN, with no search for reconstructions. The energies are single points with 22 k-points and 0.15 eV of smearing, extrapolated to none, each with a search for lower electronic states, which tries other magnetic orders in r²SCAN only. PBEsol and RPBE use r²SCAN's structures, scaled evenly to their own mean volume of the two leads."}, "checks_and_errors": {"resistance": "This method missed its lab check. On sharp joins of 27 pairs of elemental metals, the main method differed from the resistances measured in cold, mostly sputtered multilayers by a factor of 1.8 on average, with 16 too high, and several off by over threefold. A magnet counted by a quarter of the sum of its two spins' resistances. Without the 4 pairs that mix most in those samples the mean factor was 1.6. Where two pairs' measurements differ by over 75%, it ordered them rightly 83% of the time. Through a layer of h-BN it was many orders of magnitude under the one measurement, whose transferred sheet may not have been in clean contact. We found no usable measurement for a conducting liner, a residue or a compound's join. As a second code, SIESTA with TBtrans repeated 88 of our smaller junctions in PBEsol, on the same structures and by the same formula. Of those, 53 had a liner or residue, and 81 were drawn at random. It gave no result on 2 more. It hadn't finished 2 more. Our DFT code's whole resistance differed from SIESTA's by a median 1.9%, and by at most 17%.", "adhesion": "Works of adhesion missed our lab check, on 12 similar pairs, nearly all with Cu. Clean cells at 0 K differed from the measurements, most of which were made hot, by 99% of their size on average (10 too high).", "our_tests_of_these_stacks": "In 12 stacks, longer leads with refined k-points moved the resistance by under 4%, but by 9% through graphene. In eight, denser k-points moved the work by under 1%. Relaxing 4 Å more of each lead moved the work by up to 3%, and the resistance by up to 4% in six joins and by 5, 9 and 21% through three crystalline films. In 12 joins drawn at random, a search of twice the effort from another seed found a form over 0.01 J/m² lower once, by 0.02 J/m². Another orientation can change both values far more. ", "limits": "A real join is often rough, mixed or contaminated. A small repeat has no widely spaced misfit dislocations, and fixes the crystals' orientation and strain."}, "layers_in_r²SCAN": {"lower W": {"crystal": "bcc", "surface_cells": 12, "principal_strains_in_the_plane_percent": [2.6, -1.6], "strain_along_the_normal_percent": -0.4}, "upper Al3Sc": {"crystal": "L12", "surface_cells": 3, "principal_strains_in_the_plane_percent": [1.7, -2.5], "strain_along_the_normal_percent": 0.2, "least_angle_between_its_closest_rows_and_those_of_the_crystal_below_deg": 0}, "atoms_added_to_the_lower_and_the_upper_lead's_perfect_face": [0, 0]}, "resistance": {"by_method": {"r²SCAN": {"specific_resistance_fOhm_m2": 2.49, "conductance_per_fOhm_m2": 0.2484, "perfect_crystal's_ballistic_conductance_per_fOhm_m2": {"lower W": 0.797, "upper Al3Sc": 0.552}, "percent_of_channels_reflected": {"lower W": 68.8, "upper Al3Sc": 55.0}, "percent_that_must_reflect_for_want_of_a_channel_at_the_same_wavevector_of_this_cell": {"lower W": 33.0, "upper Al3Sc": 3.0}, "change_in_the_resistance_on_every_other_k_point_percent": 2.1}, "PBEsol": {"specific_resistance_fOhm_m2": 2.27, "conductance_per_fOhm_m2": 0.2675, "perfect_crystal's_ballistic_conductance_per_fOhm_m2": {"lower W": 0.873, "upper Al3Sc": 0.555}, "percent_of_channels_reflected": {"lower W": 69.4, "upper Al3Sc": 51.8}, "percent_that_must_reflect_for_want_of_a_channel_at_the_same_wavevector_of_this_cell": {"lower W": 37.0, "upper Al3Sc": 1.0}, "change_in_the_resistance_on_every_other_k_point_percent": 0.1}, "LAK": {"specific_resistance_fOhm_m2": 2.92, "conductance_per_fOhm_m2": 0.2193, "perfect_crystal's_ballistic_conductance_per_fOhm_m2": {"lower W": 0.688, "upper Al3Sc": 0.55}, "percent_of_channels_reflected": {"lower W": 68.1, "upper Al3Sc": 60.2}, "percent_that_must_reflect_for_want_of_a_channel_at_the_same_wavevector_of_this_cell": {"lower W": 28.0, "upper Al3Sc": 10.0}, "change_in_the_resistance_on_every_other_k_point_percent": -1.8}, "PBEsol+SOC": {"specific_resistance_fOhm_m2": 2.43, "conductance_per_fOhm_m2": 0.2495, "perfect_crystal's_ballistic_conductance_per_fOhm_m2": {"lower W": 0.736, "upper Al3Sc": 0.555}, "percent_of_channels_reflected": {"lower W": 66.1, "upper Al3Sc": 55.0}, "percent_that_must_reflect_for_want_of_a_channel_at_the_same_wavevector_of_this_cell": {"lower W": 28.0, "upper Al3Sc": 4.0}, "change_in_the_resistance_on_every_other_k_point_percent": 0.4}}, "range_across_methods_as_percent_of_their_mean": 26.1, "what_it_adds_to_a_via_of_10_by_10_nm_in_r²SCAN_ohm": 24.9, "specific_resistance_if_the_join_scattered_every_electron_at_random_from_r²SCAN's_leads_fOhm_m2": 1.53}, "adhesion": {"lower W | upper Al3Sc": {"work_of_adhesion_J_m2": {"r²SCAN": 4.06, "PBEsol": 4.17, "RPBE": 3.47}, "work_functions_of_the_parted_faces_in_r²SCAN_eV": {"lower half": 4.79, "upper half": 4.31}}}, "with_copper_for_comparison": {"Cu(111) | W(110)": {"specific_resistance_fOhm_m2": {"r²SCAN": 3.02, "PBEsol": 2.52, "LAK": 4.1, "PBEsol+SOC": 2.96}, "work_of_adhesion_J_m2": {"r²SCAN": 3.84, "PBEsol": 4.06, "RPBE": 3.1}}, "Cu(111) | Al3Sc(111)": {"specific_resistance_fOhm_m2": {"r²SCAN": 1.59, "PBEsol": 1.6, "LAK": 1.6}, "work_of_adhesion_J_m2": {"r²SCAN": 2.57, "PBEsol": 2.73, "RPBE": 1.98}}}, "bonds_and_charges_in_r²SCAN": {"lower W | upper Al3Sc": {"spacing_of_the_two_first_layers_A": 2.28, "their_ranges_of_heights_A": [0.14, 0.38], "pairs_of_the_two_materials": {"W-Al": {"shortest_A": 2.66, "within_3.19_A": {"per_nm2": 30.2, "mean_A": 2.8}}, "W-Sc": {"shortest_A": 2.83, "within_3.48_A": {"per_nm2": 10.5, "mean_A": 3.01}}}, "atoms_at_the_interface": {"lower W": {"W": {"atoms": 12, "mean_bader_charge_e": -0.54}}, "upper Al3Sc": {"Sc": {"atoms": 3, "mean_bader_charge_e": 1.31}, "Al": {"atoms": 9, "mean_bader_charge_e": 0.29}}}}, "the leads' deeper relaxed planes": {"lower W": {"W": {"atoms": 24, "mean_bader_charge_e": 0.01}}, "upper Al3Sc": {"Sc": {"atoms": 6, "mean_bader_charge_e": 1.28}, "Al": {"atoms": 18, "mean_bader_charge_e": -0.45}}}, "net_bader_charge_e_per_nm2": {"lower W": -7.3, "upper Al3Sc": 7.3}}, "structure": {"about": "The relaxed slab. Its first 24 atoms and its next 24 are perfect crystal, which the lower and the upper lead continue.", "cell_A": [[5.6341, 0.0, 0.0], [-2.817, 15.27, 0.0], [0.0, 0.0, 34.0]], "atoms_A": [["W", 3.756, 5.09, 8.732], ["W", 2.817, 7.635, 8.732], ["W", 1.878, 10.18, 8.732], ["W", 0.939, 12.725, 8.732], ["W", 2.817, 0.0, 8.732], ["W", 1.878, 2.545, 8.732], ["W", 0.939, 5.09, 8.732], ["W", 0.0, 7.635, 8.732], ["W", -0.939, 10.18, 8.732], ["W", -1.878, 12.725, 8.732], ["W", 0.0, 0.0, 8.732], ["W", 4.695, 2.545, 8.732], ["W", -0.939, 6.362, 6.5], ["W", 3.756, 8.907, 6.5], ["W", 2.817, 11.452, 6.5], ["W", 1.878, 13.997, 6.5], ["W", 3.756, 1.272, 6.5], ["W", 2.817, 3.818, 6.5], ["W", 1.878, 6.362, 6.5], ["W", 0.939, 8.907, 6.5], ["W", 0.0, 11.452, 6.5], ["W", -0.939, 13.997, 6.5], ["W", 0.939, 1.272, 6.5], ["W", 0.0, 3.818, 6.5], ["Sc", 2.467, 5.063, 24.872], ["Sc", -0.35, 10.153, 24.872], ["Sc", 2.467, 15.243, 24.872], ["Al", 1.059, 7.608, 24.872], ["Al", -1.758, 12.698, 24.872], ["Al", 3.876, 2.518, 24.872], ["Al", 3.876, 7.608, 24.872], ["Al", 1.059, 12.698, 24.872], ["Al", 1.059, 2.518, 24.872], ["Al", -0.35, 5.063, 24.872], ["Al", 2.467, 10.153, 24.872], ["Al", -0.35, 15.243, 24.872], ["Sc", -0.35, 6.759, 27.235], ["Sc", 2.467, 11.849, 27.235], ["Sc", 2.467, 1.669, 27.235], ["Al", 3.876, 9.304, 27.235], ["Al", 1.059, 14.394, 27.235], ["Al", 1.059, 4.214, 27.235], ["Al", 1.059, 9.304, 27.235], ["Al", -1.758, 14.394, 27.235], ["Al", 3.876, 4.214, 27.235], ["Al", 2.467, 6.759, 27.235], ["Al", -0.35, 11.849, 27.235], ["Al", 5.284, 1.669, 27.235], ["W", 0.942, 1.242, 15.375], ["W", -0.022, 3.802, 15.491], ["W", -0.962, 6.352, 15.456], ["W", 3.754, 8.929, 15.401], ["W", 2.83, 11.452, 15.39], ["W", 1.88, 13.991, 15.388], ["W", 3.765, 1.239, 15.347], ["W", 2.785, 3.757, 15.405], ["W", 1.902, 6.392, 15.437], ["W", 0.942, 8.934, 15.391], ["W", 0.0, 11.476, 15.397], ["W", -0.941, 14.006, 15.375], ["W", 1.874, 2.544, 13.195], ["W", 0.938, 5.084, 13.218], ["W", -0.009, 7.631, 13.2], ["W", -0.936, 10.177, 13.179], ["W", -1.882, 12.72, 13.177], ["W", 0.002, -0.006, 13.163], ["W", 4.705, 2.547, 13.184], ["W", 3.761, 5.097, 13.221], ["W", 2.814, 7.636, 13.202], ["W", 1.878, 10.187, 13.185], ["W", 0.939, 12.723, 13.178], ["W", 2.818, -0.008, 13.161], ["W", 2.817, 3.82, 10.973], ["W", 1.878, 6.36, 10.979], ["W", 0.937, 8.9, 10.969], ["W", 0.0, 11.448, 10.962], ["W", -0.937, 13.994, 10.957], ["W", 0.941, 1.274, 10.958], ["W", 0.003, 3.823, 10.975], ["W", -0.942, 6.361, 10.977], ["W", 3.753, 8.904, 10.967], ["W", 2.814, 11.45, 10.961], ["W", 1.878, 13.997, 10.956], ["W", 3.755, 1.279, 10.962], ["Sc", 5.428, 0.081, 17.801], ["Sc", 2.542, 5.09, 17.912], ["Sc", -0.59, 10.123, 17.814], ["Al", 4.066, 2.63, 17.62], ["Al", 0.846, 7.549, 17.675], ["Al", -1.787, 12.74, 17.566], ["Al", 1.288, 2.624, 17.626], ["Al", 3.669, 7.585, 17.702], ["Al", 1.018, 12.709, 17.561], ["Al", 2.619, 0.104, 17.536], ["Al", -0.275, 5.079, 17.837], ["Al", 2.228, 10.015, 17.573], ["Sc", 2.527, 1.679, 20.089], ["Sc", -0.392, 6.773, 20.166], ["Sc", 2.468, 11.837, 20.05], ["Al", 1.093, 4.234, 20.181], ["Al", 3.802, 9.288, 20.166], ["Al", 1.078, 14.398, 20.055], ["Al", 3.916, 4.225, 20.176], ["Al", 1.008, 9.303, 20.105], ["Al", -1.72, 14.396, 20.111], ["Al", -0.291, 1.715, 20.131], ["Al", 2.427, 6.806, 20.159], ["Al", -0.362, 11.877, 20.082], ["Sc", -0.335, 3.364, 22.497], ["Sc", 2.439, 8.467, 22.492], ["Sc", -0.334, 13.55, 22.453], ["Al", 3.864, 5.916, 22.519], ["Al", 1.052, 11.012, 22.479], ["Al", 1.08, 0.818, 22.495], ["Al", 1.049, 5.917, 22.522], ["Al", -1.768, 11.013, 22.491], ["Al", 3.897, 0.819, 22.486], ["Al", 2.482, 3.357, 22.518], ["Al", -0.373, 8.472, 22.515], ["Al", 2.479, 13.549, 22.472]]}, "run_times": ["r²SCAN relaxation of a bulk crystal, in our DFT code (1 atoms): 5 s on 8 vCPUs (AMD EPYC).", "r²SCAN relaxation of a bulk crystal, in our DFT code (4 atoms): 8 s on 16 vCPUs (AMD EPYC).", "r²SCAN relaxation of the bulk crystals on their common plane lattice, in our DFT code (4 atoms): 56 s on 16 vCPUs (AMD EPYC).", "search for the stack's forms with the learned potentials PET-MAD-XS and PET-MAD, 2 runs (120 atoms): 456 to 545 s each on 16 vCPUs (AMD EPYC, Intel Xeon).", "r²SCAN relaxation of the stack, in our DFT code, 3 runs (120 atoms): 20 to 39 s each on one H200.", "r²SCAN single point, in our DFT code (120 atoms): 63 s on one H100.", "r²SCAN relaxation of one of the parted halves, in our DFT code, 2 runs (60 atoms): 8 to 12 s each on one H200.", "r²SCAN single point, in our DFT code, 2 runs (60 atoms): 22 to 37 s each on one H200.", "PBEsol relaxation of a bulk crystal, in our DFT code (1 atoms): 4 s on 8 vCPUs (AMD EPYC).", "PBEsol relaxation of a bulk crystal, in our DFT code (4 atoms): 8 s on 16 vCPUs (AMD EPYC).", "PBEsol single point, in our DFT code (60 atoms): 21 s on one H200.", "RPBE relaxation of a bulk crystal, in our DFT code (1 atoms): 5 s on 8 vCPUs (AMD EPYC).", "RPBE relaxation of a bulk crystal, in our DFT code (4 atoms): 12 s on 16 vCPUs (AMD EPYC).", "RPBE single point, in our DFT code, 3 runs (60 to 120 atoms): 13 to 44 s each on one H200.", "PBEsol single point, in our DFT code, 2 runs (60 to 120 atoms): 14 to 34 s each on one H100.", "r²SCAN transmission in our DFT code (228 atoms): 117 s on one H200.", "PBEsol transmission in our DFT code (228 atoms): 107 s on one H200.", "LAK transmission in our DFT code (228 atoms): 150 s on one H200.", "PBEsol+SOC transmission in our DFT code (228 atoms): 553 s on one H200."]}